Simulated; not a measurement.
{"formula": "La2Co15Cu2", "space_group": "R-3m", "property": "magnetic ground state among collinear orders", "method": {"name": "r²SCAN", "program": "dft", "known_error": "On metals of V to Ni other than oxides and halides in our tests, it told rightly whether a magnet has a net moment or is an antiferromagnet in 82 of 96, made strong magnets' net moments 14% too large on average, and gave moments to 13 of 22 that have no magnetic order. Its competing phases and elements may have used any of our builds. Put on one zero, their energies agreed within 0.13 meV per atom in nine of ten, but about one magnetic run in fifty ended in another state."}, "notes": ["The moments are spins alone, and a site's is that within a sphere whose radius is about 0.4 of its atom's shortest bond.", "A label such as Co1 counts that element's sites, in the structure's order.", "Moments that are too large can reverse the polarisation's sign, as they do in iron.", "r²SCAN puts the magnetic metals Cr, Fe and Co too low in energy beside many of their compounds, so one that has been made can seem unstable, most of all where that element is among its competing phases.", "In our tests r²SCAN made most magnetic metals' net moments too large, a few by over half. A weak moment can be several times too large, and even a large one may not be real."], "caution": "Some of these results are doubtful; see the notes after them.", "structure": {"cell": {"a": 8.495, "c": 12.212}, "sites": [["La", "6c", 0, 0, 0.3375], ["Co", "9d", 0.5, 0, 0.5], ["Co", "18f", 0.2792, 0, 0], ["Co", "18h", 0.1662, 0.8338, 0.1726], ["Cu", "6c", 0, 0, 0.0974]], "relaxed_in": "r²SCAN", "starting_structure": "a calculated one from the Alexandria database"}, "values": {"magnetic_order": "ferromagnetic", "kind_of_order_is_decided_in_this_method": true, "net_moment_μB_per_formula_unit": 25.27, "magnetisation_T": 1.16, "site_moments_μB": {"La": -0.22, "Co1": 1.86, "Co2": 1.91, "Co3": 1.91, "Cu": 0.04}, "spin_polarisation_at_fermi_level_percent": -56, "list_of_orders": [{"order": "parallel spins", "energy_meV_per_magnetic_atom": 0}, {"order": "spins opposed in none of the Co2–Co2 pairs at 2.37 Å, none of the Co1–Co2 pairs at 2.39 Å and 1/3 of the Co1–Co3 pairs at 2.45 Å", "energy_meV_per_magnetic_atom": 109}, {"order": "spins opposed in none of the Co2–Co2 pairs at 2.37 Å, half of the Co1–Co2 pairs at 2.39 Å and none of the Co1–Co3 pairs at 2.45 Å", "energy_meV_per_magnetic_atom": 172}, {"order": "spins opposed in all of the Co2–Co2 pairs at 2.37 Å, half of the Co1–Co2 pairs at 2.39 Å and none of the Co1–Co3 pairs at 2.45 Å", "energy_meV_per_magnetic_atom": 215}]}, "ground_state": {"method": "r²SCAN", "program": "dft", "energy_above_hull_meV_per_atom": 55}, "notes_on_the_results": {"notes": ["By their coarse meshes of k-points, the list's energies can be several meV off.", "The polarisation is averaged over about 0.1 eV, and is negative since it favours the minority spin.", "This is the lowest state found from 13 collinear starts. The list's distances and energies, per Co, are from rougher runs with fewer k-points, on the structure relaxed from parallel spins. The list leaves out further states, from +172 up."]}}